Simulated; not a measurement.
{"formula": "Ba2CaCr2O6", "space_group": "I4/mmm", "property": "phonon spectrum", "method": {"name": "harmonic phonons by finite displacements in r²SCAN+U", "program": "The DFT code for the forces and phonopy 4.13 for the interpolation, with our own scripts for the force constants and sums", "known_error": "In our tests of r²SCAN on magnetic insulators, mostly with a U, the highest optical frequency at Γ, without any longitudinal shift, was typically 1% from the measured one and at worst 35% (17 crystals), and the entropy, which lacks the spins' part, up to 22% too low (4)."}, "notes": ["The force constants are from frozen waves at 4 distinct wavevectors, on a superlattice that is at least 7 Å across.", "The LO–TO splitting is from Born charges and ε∞ found by perturbation theory with PBEsol+U, on the crystal as relaxed in PBEsol+U, with a U of 2.8 eV on Cr, so the longitudinal modes and the highest frequency are less sure than the rest.", "The optical frequencies at Γ are without the shift of the longitudinal modes.", "On a superlattice under 10 Å across the displacements may be off by 5% or more, since it has few of the long waves on which they rest.", "The sums over the modes are given whether or not the crystal survives to each temperature, and leave out anharmonicity, thermal expansion and the spins' part.", "An instability between the calculated wavevectors could be missed, as could a weak one to a uniform strain.", "The Debye temperature is that of a Debye spectrum with the same mean frequency, and can lie far from the usual one, which rests on the sound waves.", "The dispersion's lines are in the reciprocal axes of the conventional cell, and run from Γ up to the wave that doubles the primitive cell. A point with * is interpolated, which is least sure for the lowest branches, and can make a real mode imaginary. At ζ = 0 the longitudinal modes have their shift for that direction. On a superlattice under 10 Å across, a low mode with * can be off by half or more, as one was in our test of HfVGe.", "Wavevectors q are in the reciprocal axes of the conventional cell.", "The remaining notes are on the crystal's structure and ground state.", "In our tests on oxides, the gap in r²SCAN with a U missed measured ones by 0.5 eV on average, and was about as often too wide as too narrow.", "r²SCAN+U can choose the wrong magnetic order, or give one to a crystal that really has none."], "structure": {"cell": {"a": 3.926, "c": 20.15}, "sites": [["Ba", "4e", 0, 0, 0.1776], ["Ca", "2a", 0, 0, 0], ["Cr", "4e", 0, 0, 0.4081], ["O", "4e", 0, 0, 0.3141], ["O", "8g", 0, 0.5, 0.0758]], "relaxed_in": "r²SCAN+U (U = 1 eV on Cr)", "starting_structure": "a calculated one from the Open Quantum Materials Database"}, "values": {"has_imaginary_modes": false, "highest_frequency_cm-1": 659, "optical_frequencies_at_gamma_cm-1": [64, 64, 126, 126, 128, 153, 160, 160, 210, 217, 217, 248, 248, 249, 249, 254, 259, 331, 331, 333, 333, 334, 421, 436, 458, 458, 469, 469, 587, 615], "highest_longitudinal_frequency_at_gamma_cm-1": 634, "frequencies_at_zone_boundary_cm-1": {"q = (0, 0, 1)": [41, 41, 41, 41, 87, 88, 130, 130, 160, 160, 183, 217, 217, 232, 244, 244, 253, 253, 259, 277, 331, 331, 333, 333, 334, 447, 451, 458, 458, 469, 469, 618, 641], "q = (1/2, 0, 1/2)": [98, 98, 98, 102, 133, 134, 166, 173, 186, 195, 212, 216, 219, 242, 248, 284, 286, 286, 306, 332, 338, 338, 355, 381, 395, 434, 438, 451, 472, 560, 561, 609, 629], "q = (1/2, 1/2, 0)": [104, 108, 110, 111, 133, 134, 160, 185, 191, 192, 192, 200, 205, 219, 227, 232, 244, 295, 298, 328, 330, 359, 360, 406, 406, 435, 469, 478, 489, 554, 555, 648, 659]}, "dispersion_cm-1": {"(ζ, 0, 0)": {"ζ = 0": [0, 0, 0, 64, 64, 126, 127, 128, 153, 160, 160, 210, 217, 230, 248, 248, 249, 254, 259, 264, 331, 333, 333, 334, 405, 421, 436, 458, 458, 469, 587, 602, 615], "ζ = 1/2*": [98, 98, 98, 101, 133, 133, 167, 173, 186, 195, 212, 216, 219, 242, 249, 284, 286, 286, 306, 332, 337, 338, 356, 378, 397, 434, 438, 451, 472, 560, 561, 609, 629], "ζ = 1": [41, 41, 41, 41, 87, 88, 130, 130, 160, 160, 183, 217, 217, 232, 244, 244, 253, 253, 259, 277, 331, 331, 333, 333, 334, 447, 451, 458, 458, 469, 469, 618, 641]}, "(ζ, ζ, 0)": {"ζ = 0": [0, 0, 0, 64, 64, 126, 127, 128, 153, 160, 160, 210, 217, 230, 248, 248, 249, 254, 259, 264, 331, 333, 333, 334, 405, 421, 436, 458, 458, 469, 587, 602, 615], "ζ = 1/4*": [83, 90, 103, 109, 112, 132, 153, 162, 185, 205, 207, 215, 239, 240, 241, 255, 263, 298, 298, 322, 325, 325, 358, 365, 393, 424, 454, 459, 466, 550, 567, 600, 639], "ζ = 1/2": [104, 108, 110, 111, 133, 134, 160, 185, 191, 192, 192, 200, 205, 219, 227, 232, 244, 295, 298, 328, 330, 359, 360, 406, 406, 435, 469, 478, 489, 554, 555, 648, 659]}, "(0, 0, ζ)": {"ζ = 0": [0, 0, 0, 64, 64, 126, 126, 128, 160, 160, 199, 210, 217, 217, 248, 248, 249, 249, 259, 283, 331, 331, 333, 333, 334, 436, 456, 458, 458, 469, 469, 615, 634], "ζ = 1/2*": [21, 21, 46, 57, 57, 118, 128, 128, 160, 160, 188, 217, 217, 223, 245, 245, 252, 252, 259, 280, 331, 331, 333, 333, 334, 440, 455, 458, 458, 469, 469, 617, 638], "ζ = 1": [41, 41, 41, 41, 87, 88, 130, 130, 160, 160, 183, 217, 217, 232, 244, 244, 253, 253, 259, 277, 331, 331, 333, 333, 334, 447, 451, 458, 458, 469, 469, 618, 641]}}, "density_of_states": {"bin_width_cm-1": 40, "percent_of_modes": [0, 2, 12, 7, 11, 11, 9, 7, 11, 5, 5, 8, 1, 3, 3, 3, 2]}, "mean_frequency_cm-1": 297, "mean_frequency_by_element_cm-1": {"Ba": 117, "Ca": 211, "Cr": 298, "O": 371}, "debye_temperature_of_the_mean_frequency_K": 570, "widest_gap_cm-1": 0, "zero_point_energy_meV_per_atom": 55.2, "vibrational_free_energy_meV_per_atom": {"50 K": 55, "100 K": 53, "200 K": 43, "298 K": 24, "600 K": -72, "1000 K": -257}, "vibrational_entropy_J_per_K_mol_atoms": {"50 K": 1.3, "100 K": 5.4, "200 K": 14.6, "298 K": 22.2, "600 K": 37.9, "1000 K": 50.2}, "isochoric_heat_capacity_J_per_K_mol_atoms": {"50 K": 3.2, "100 K": 9.3, "200 K": 17.1, "298 K": 20.6, "600 K": 23.7, "1000 K": 24.5}, "isochoric_specific_heat_at_298_K_J_per_g_K": 0.44, "mean_on_site_force_constant_N_per_m": {"Ba": 125, "Ca": 115, "Cr": 323, "O": 148}, "rms_displacement_along_one_axis_at_298_K_Å": {"Ba": 0.073, "Ca": 0.077, "Cr": 0.062, "O": 0.083}, "rms_displacement_along_one_axis_at_0_K_Å": {"Ba": 0.034, "Ca": 0.047, "Cr": 0.037, "O": 0.058}, "rms_displacement_by_axis_at_298_K_Å": {"Ba": {"c": 0.076, "perpendicular to c": 0.071}, "Ca": {"c": 0.081, "perpendicular to c": 0.075}, "Cr": {"c": 0.068, "perpendicular to c": 0.058}, "O": {"c": 0.089, "perpendicular to c": 0.08}}}, "ground_state": {"method": "r²SCAN+U", "program": "dft", "energy_above_hull_meV_per_atom": 39, "magnetic_order": "antiferromagnetic"}, "notes_on_the_results": {"notes": ["The zone's boundary is listed only where a wave doubles the cell. The softest mode there has 70% of its kinetic energy on Ba, 15% on O and 14% on Cr, and moves the atoms mostly perpendicular to c.", "The spectrum has no gap wider than 6 cm⁻¹.", "The forces are those of its calculated antiferromagnetic order at 0 K."]}, "run_times": {"this_property": ["r²SCAN+U single point (11 atoms, 392 k-points, spin-polarised): 30 s on 4 vCPUs (AMD EPYC).", "r²SCAN+U single point, 33 runs (spin-polarised): from 16 s (11 atoms, 392 k-points) to 2.0 min (22 atoms, 196 k-points) on 16 vCPUs, summing to 36 min.", "PBEsol+U single point, 3 runs (11 atoms, spin-polarised): from 10 s (64 k-points) to 26 s (392 k-points) on 4 vCPUs (Intel Xeon), summing to 56 s.", "PBEsol+U relaxation (11 atoms, 128 k-points, spin-polarised, 6 steps): 24 s on 4 vCPUs (Intel Xeon).", "PBEsol+U single point with band energies, 2 runs (11 atoms, 256 k-points, spin-polarised): 25 s (bands at 4 k-points) and 47 s (bands at 87 k-points) on 4 vCPUs (Intel Xeon).", "PBEsol+U DFPT permittivity and Born charges with their ground state (11 atoms, 256 k-points, 1,728-point k-mesh for the density and further k-points of its own for the field's response, spin-polarised): 1.9 min on 32 vCPUs (Intel Xeon).", "phonopy, phonon spectrum and thermal properties from given force constants (11 atoms): 3 s on 4 vCPUs (AMD EPYC).", "phonopy, phonon density of states from given force constants (11 atoms): 2 s on 4 vCPUs (AMD EPYC).", "phonopy, phonon dispersion from given force constants (11 atoms): 2 s on 4 vCPUs (AMD EPYC).", "Together these used 11 vCPU-hours."]}}